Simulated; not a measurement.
{"series": "La in conducting nitrides, on a metal's site", "what_changes": "the host", "about": "These values are gathered from the members' own records, and the series may have further members that aren't given here. A pair of members is compared in the methods that have both. The methods disagree on it if two put it in opposite orders, each by more than any stated margin, and it's otherwise too close to tell if one is within that margin. Signs are counted likewise. A percentage is null where the mean size is within the margin. Agreement between methods doesn't show that they're right.", "quantities": [{"quantity": "the solution energy from the guest's element, with the replaced atom going to its own pure element, in eV", "methods_and_checks": ["Calculated in the DFT code at 0 K, at r²SCAN's structures, which began from a learned potential's search. The other methods are single points. These solution energies haven't been checked against measurements."], "members": [{"member": "TiN (Ti site)", "r²SCAN": 5.0, "PBEsol": 5.01, "RPBE": 4.41, "optB86b-vdW": 4.8}, {"member": "Ti₂AlN (Al site)", "r²SCAN": 3.01, "PBEsol": 2.74, "RPBE": 2.89, "optB86b-vdW": 2.77}, {"member": "Ti₂AlN (Ti site)", "r²SCAN": 3.65, "PBEsol": 3.63, "RPBE": 3.36, "optB86b-vdW": 3.45}, {"member": "Ti₂N (Ti site)", "r²SCAN": 4.42, "PBEsol": 4.26, "RPBE": 4.01}, {"member": "ordered Ti₂CN (Ti site)", "r²SCAN": 6.25, "PBEsol": 6.25, "RPBE": 5.65, "optB86b-vdW": 6.01}, {"member": "V₂N (V site)", "r²SCAN": 5.35, "PBEsol": 5.1, "RPBE": 4.82, "optB86b-vdW": 4.92}, {"member": "hexagonal VN (V site)", "r²SCAN": 7.62, "PBEsol": 7.45, "RPBE": 6.89, "optB86b-vdW": 7.19}, {"member": "ZrN (Zr site)", "r²SCAN": 2.03, "PBEsol": 2.2, "RPBE": 1.91, "optB86b-vdW": 2.05}, {"member": "Nb₂N (Nb site)", "r²SCAN": 2.77, "PBEsol": 2.71, "RPBE": 2.61, "optB86b-vdW": 2.59}, {"member": "Nb₄N₃ (Nb site)", "r²SCAN": 1.76, "PBEsol": 1.87, "RPBE": 1.66, "optB86b-vdW": 1.69}, {"member": "hexagonal NbN (Nb site)", "r²SCAN": 4.1, "PBEsol": 3.87, "RPBE": 3.72, "optB86b-vdW": 3.78}, {"member": "orthorhombic MoN (Mo site)", "note": "Its own record lists a doubt.", "r²SCAN": 1.93, "PBEsol": 1.85, "RPBE": 1.6, "optB86b-vdW": 1.68}, {"member": "HfN (Hf site)", "r²SCAN": 2.03, "PBEsol": 2.15, "RPBE": 1.74, "optB86b-vdW": 1.97}, {"member": "Ta₂N (Ta site)", "r²SCAN": 3.17, "PBEsol": 2.99, "RPBE": 2.85, "optB86b-vdW": 2.87}, {"member": "Ta₄N₅ (Ta site)", "r²SCAN": 2.47, "PBEsol": 2.78, "RPBE": 2.25, "optB86b-vdW": 2.52}, {"member": "Ta₅N₆ (Ta site)", "note": "Its own record lists a doubt.", "r²SCAN": 1.63, "PBEsol": 1.74, "RPBE": 1.33, "optB86b-vdW": 1.55}, {"member": "ordered Ta₄N₃ (Ta site)", "note": "Its own record lists a doubt.", "r²SCAN": 1.53, "PBEsol": 1.6, "RPBE": 1.33, "optB86b-vdW": 1.4}, {"member": "ε-TaN (Ta site)", "note": "Its own record lists a doubt.", "r²SCAN": 1.98, "PBEsol": 1.75, "RPBE": 1.77, "optB86b-vdW": 1.68}, {"member": "θ-TaN (Ta site)", "note": "Its own record lists a doubt.", "r²SCAN": 4.92, "PBEsol": 4.67, "RPBE": 4.44, "optB86b-vdW": 4.55}, {"member": "NbO-type WN (W site)", "r²SCAN": 4.18, "RPBE": 3.85, "optB86b-vdW": 3.89}, {"member": "tetragonal W₂N (W site)", "note": "Its own record lists a doubt.", "r²SCAN": 1.03, "PBEsol": 0.85, "RPBE": 0.74, "optB86b-vdW": 0.74}]}, {"quantity": "the migration barrier of the guest and a vacancy as a pair, along the easiest direction, in eV"}, {"quantity": "the activation energy at a fixed concentration of vacancies, in eV"}, {"quantity": "the binding energy of the lowest pair of the guest and a vacancy, positive where they attract, in eV"}]}